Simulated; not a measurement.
{"formula": "Fr3RbS2", "space_group": "P-4m2", "property": "spin–orbit splittings at the band edges", "method": {"name": "r²SCAN with spin–orbit coupling", "program": "dft", "known_error": "In our tests on 11 semiconductors with no atom heavier than tellurium, r²SCAN's split-off energies were typically 5% under the measured ones (in Carrier and Wei, arXiv:cond-mat/0403409), while its gaps are usually too narrow, and its spin splittings have had only one test against measurement (Sakano et al., arXiv:1205.3005)."}, "notes": ["The bands, and so the gap, were made self-consistent with spin–orbit coupling, with no atom moved.", "Coordinates of k are in the reciprocal axes of the conventional cell.", "The remaining notes are on the crystal's structure and ground state.", "Nearly all the compounds of Fr from which the hull is built are copies of like elements' compounds, so a missing competing phase is likelier than usual.", "The gap in r²SCAN+rVV10 is typically 20 to 30% too narrow, by our tests."], "structure": {"cell": {"a": 5.744, "c": 8.119}, "sites": [["Fr", "1a", 0, 0, 0], ["Fr", "1b", 0.5, 0.5, 0], ["Fr", "1c", 0.5, 0.5, 0.5], ["Rb", "1d", 0, 0, 0.5], ["S", "2g", 0, 0.5, 0.2582]], "relaxed_in": "r²SCAN+rVV10", "starting_structure": "a guess, made by putting other elements into another crystal's structure, with its cell estimated from like compounds, by learned potentials and a fit to DFT's volumes"}, "values": {"r²SCAN_gap_without_the_coupling_eV": 1.78, "r²SCAN_gap_with_the_coupling_eV": 1.72, "valence_top_at": "near k = (0.49, 0.49, 0)", "conduction_bottom_at": "Γ", "valence_spin_splitting_meV": 2, "valence_spin_splitting_coefficient_α_eV_Å": 0.07, "conduction_spin_splitting_meV": 0, "conduction_spin_splitting_coefficient_α_eV_Å": "under 0.05"}, "ground_state": {"method": "r²SCAN+rVV10", "program": "dft", "energy_above_hull_meV_per_atom": 28, "magnetic_order": "none"}, "notes_on_the_results": {"notes": ["Without the coupling, the valence edge at M has three levels within 102 meV. With it, the second pair of levels there lies 98 meV lower than the first, and the third 274 meV lower. The closest fit to one threefold level has a split-off energy of 211 meV. That doesn't count as a value, since without the coupling another level lies only 99 meV beyond them, and may be among those pairs.", "Without the coupling, the conduction edge isn't a threefold level that lies clear of the other bands, so it gets no split-off energy.", "Spins at the valence edge: the band's two branches lie 2.4 meV apart. The edge lies 0.016 Å⁻¹ from M, where time reversal makes them meet, and under 1 meV higher than the band there. Near M they part by 2αk, with a linear coefficient α of 0.07 eV Å across [0 0 1] and next to nothing along it. The spins turn the opposite way to k as k goes round the point, in Dresselhaus's pattern. Their component along any one axis makes up at most 50% of their squared length, with each direction of k weighted by its splitting squared. Rashba's pattern makes up 0% of the spins' squared length, with the same weights.", "Spins at the conduction edge: the band's two branches lie within 1 meV of each other. Near Γ they have no splitting that is linear in k, or one with a coefficient under 0.05 eV Å."]}, "run_times": {"this_property": ["r²SCAN single point, 2 runs (6 atoms): 8 s (36 k-points) and 17 s (150 k-points) on 4 vCPUs (Intel Xeon).", "r²SCAN single point with band energies, 3 runs (6 atoms, 36 k-points): from 13 s (bands at 12 k-points) to 37 s (bands at 65 k-points) on 4 vCPUs (Intel Xeon), summing to 69 s.", "r²SCAN+SOC single point with band energies (6 atoms, 36 k-points, with a search for the band edges over many further k-points): 2.2 min on 16 vCPUs (Intel Xeon).", "Together these used 41 vCPU-minutes."]}}